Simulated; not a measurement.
{"formula": "Mn2AuC", "space_group": "P6_3/mmc", "property": "magnetocrystalline anisotropy and orbital moments", "method": {"name": "r²SCAN with spin–orbit coupling, in the projected form, by second variation, summed by tetrahedra", "program": "dft", "known_error": "On 20 ferromagnetic metals in our tests, given their measured structures and orders, it had the measured easy direction for 16 and the anisotropy constant within a factor of two for 10, but another order can reverse its sign. r²SCAN has no unique form for spins that can tilt. On 60 random magnets with small cells, in the DFT code but with smearing, older PAW data and coarser k-meshes, the spin–orbit part in its multicollinear form, which we trust less, differed from the projected form's by a median of 21%, and had the other sign for 6. In the projected form, second variation came within 10% of self-consistent runs for 56 of the 58 of those that had both."}, "notes": ["With so heavy an element, second variation can be a third off a self-consistent result.", "The anisotropy is for 0 K, and includes the dipolar energy. We haven't tested the orbital moments against measurements.", "The remaining notes are on the crystal's structure and ground state.", "r²SCAN can give a metal moments that are too large, or that the real one lacks, and can choose the wrong order."], "values": {"anisotropy_constant_MJ_per_m3": -2.46, "anisotropy_energy_meV_per_magnetic_atom": -0.38, "easy_plane_at_right_angles_to": "c", "direction_is_clear_of_the_k_point_error": true, "orbital_moments_μB": {"spins along c": {"Mn": 0.013, "C": 0.0}, "spins along a": {"Mn": -0.012, "C": -0.002}}}, "structure": {"cell": {"a": 2.945, "c": 13.057}, "sites": [["Mn", "4f", "1/3", "2/3", 0.5813], ["Au", "2c", "1/3", "2/3", 0.25], ["C", "2a", 0, 0, 0]], "relaxed_in": "r²SCAN", "starting_structure": "a calculated one from the Open Quantum Materials Database"}, "ground_state": {"method": "r²SCAN", "program": "dft", "energy_above_hull_meV_per_atom": 153, "magnetic_order": "antiferromagnetic"}, "notes_on_the_results": {"notes": ["In the calculated order, spins are parallel out to 4.01 Å, and opposed in all of the Mn–Mn pairs at 4.40 Å and in none at 4.97 Å. The real crystal's pattern can be another.", "Spin–orbit coupling is added to the collinear state by second variation. In r²SCAN the spin moments within atomic spheres are Mn ±2.75, C ±0.32 μB. The magnetic atoms are taken to be those of Mn.", "The spins lie in the plane at right angles to c. Along c they cost 0.377 meV per magnetic atom more, so K = −2.46 MJ/m³, to within about 0.05 from the k-points and how they are summed.", "In meV per magnetic atom, the energy along a less that along c is made of −0.219 from spin–orbit coupling in second variation with smearing, −0.011 from removing the smearing and −0.147 from the dipolar fields between the atoms (without a sample's shape). Half the change in each element's spin–orbit energy is Mn +0.195, Au −0.429, C +0.001. That splits what two elements cause together equally between them, and would add up to the first part if second order were exact.", "Orbital moments are means over a site's atoms, projected on orthogonalised (Löwdin) atomic orbitals, in second variation, and positive where parallel to the atom's spin.", "The dipolar part is summed over the spin density of the run without spin–orbit coupling. It leaves out each atom's field on itself, taking an atom to be all the points that lie nearest to it. With touching spheres as the atoms, it would be −0.142 meV per magnetic atom, in place of −0.147.", "In its projected form, r²SCAN sees the spin density only along the direction that is being tested, so a tilt of the spins away from that direction has no exchange field.", "The finest k-mesh has 13,689 points. The directions' energies are summed on it by tetrahedra, which have no smearing but converge more slowly with the k-mesh. The density, the spin and orbital moments and the elements' shares have a Gaussian smearing of 0.1 eV. The PAW data and the cutoff, of 528 eV, are the defaults of the DFT code."]}, "run_times": {"this_property": ["r²SCAN single point (8 atoms, 507 k-points, spin-polarised): 20 s on 4 vCPUs (Intel Xeon).", "NumPy and SciPy, dipolar sum over the spin density: 4 s on 4 vCPUs (Intel Xeon).", "r²SCAN single point with force-theorem magnetic anisotropy, continued from the converged state, 2 runs (8 atoms, 507 k-points, spin-polarised): 2.7 min (4,056-point k-mesh for the non-self-consistent bands) and 7.0 min (13,689-point k-mesh for the non-self-consistent bands) on 4 vCPUs (Intel Xeon).", "Together these used 41 vCPU-minutes."]}}